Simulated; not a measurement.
{"formula": "VN", "space_group": "Fm-3m", "property": "surface energy and work function", "of": {"face": "(3 1 1)", "termination": "half a plane of N, with V at 0.62 Å beneath it as cut"}, "method": {"name": "r²SCAN on a slab", "program": "dft", "known_error": "In our r²SCAN tests on four faces of Fe and Ni, work functions were 0.25 to 1.0 eV too low, and Fe's mean surface energy matched measurement; other magnets' are untested."}, "notes": ["The surface stress is rough: in our test on one face of a metal, it went from 0.8 to 1.9 N/m with the mesh and the thickness.", "The moments are sizes, for each element's outermost atoms, however deep those lie. Each is within a sphere whose radius is about 0.4 of its atom's shortest bond, so a change in that bond at the face changes the value by that alone.", "The cut leaves half of one plane on each side, and a face that ends in a whole plane can have very different values.", "The cut breaks 48.7 V–V (2.90 to 2.95 Å) and 34.8 V–N (2.05 to 2.12 Å) bonds per nm², for the two new faces together.", "The slab is bare and stoichiometric. A learned potential (PET-OMat) chose its cut and starting positions, from which r²SCAN relaxed it, with its middle held. A reconstruction may have been missed, and no other thickness was tried.", "The remaining notes are on the crystal's structure and ground state.", "A real form can lie above another if it is made at high pressure or temperature. DFT can also misrank two forms, as r²SCAN puts rutile above anatase, and hcp Co above bcc.", "r²SCAN can give a metal moments that are too large, or that the real one lacks, and can choose the wrong order."], "caution": "Some of these results are doubtful; see the notes after them.", "values": {"surface_energy_J_per_m2": 1.86, "work_function_eV": 4.3, "tensile_surface_stress_averaged_over_directions_N_per_m": 1.4, "outer_atoms_move_out_from_slab_middle_A": {"N": -0.17}, "moment_within_spheres_of_topmost_atoms_μB": {"V": 0.34}, "their_moment_within_spheres_in_the_crystal_μB": {"V": 1.05}}, "measured": ["Measured on VN (Fm-3m): work function 3.56 eV.", "Measured on VN (Fm-3m): work function 2.75 eV (thermionic emission)."], "structure": {"cell": {"a": 4.148}, "sites": [["V", "4a", 0, 0, 0], ["N", "4b", 0.5, 0.5, 0.5]], "relaxed_in": "r²SCAN", "starting_structure": "a measured one from the Crystallography Open Database", "slab": {"atoms": 36, "thickness_A": 11.2, "surface_cell": {"a": 5.13, "b": 5.9, "gamma": 108.3}}}, "ground_state": {"method": "r²SCAN", "program": "dft", "energy_above_hull_meV_per_atom": 132, "magnetic_order": "antiferromagnetic"}, "notes_on_the_results": {"notes": ["Relaxed in the learned potential, the crystal itself gains a little by distorting, which may have lowered this surface energy by up to 0.08 J/m².", "The slab was started in the crystal's magnetic order, and no other was tried, but the spins of some V atoms near a face turned over.", "Another cut of this face gives 1.96 J/m².", "The remaining notes are on the crystal's structure and ground state.", "The crystal lies 132 meV per atom above another structure of this formula, one from the Materials Project in space group P-6m2.", "In its magnetic order, a distortion strains the crystal by up to 2.0%, which is averaged out in the structure that is given."]}, "run_times": {"this_property": ["The learned potential PET-OMat, first guess at the structure, which DFT may not use (4 atoms): 11 s on 4 vCPUs (AMD EPYC).", "The learned potential PET-OMat, screening and relaxations of candidate slabs, 4 runs (at most 96 atoms): from 26 s (1 face) to 55 s (7 faces) on 16 vCPUs, summing to 2.6 min.", "r²SCAN relaxation in a fixed cell, with its SCF unconverged, 2 runs (spin-polarised, cell with vacuum): 12 min (24 atoms, 81 k-points, 3 steps) and 20 min (36 atoms, 56 k-points) on 16 vCPUs (Intel Xeon).", "r²SCAN relaxation in a fixed cell, 2 runs (spin-polarised, cell with vacuum): 21 min (24 atoms, 81 k-points, 8 steps) and 51 min (36 atoms, 56 k-points, 6 steps) on 32 vCPUs (Intel Xeon).", "r²SCAN relaxation in a fixed cell, 2 runs (spin-polarised, cell with vacuum): 2.6 min (20 atoms, 104 k-points, 6 steps) and 24 min (36 atoms, 56 k-points, 8 steps) on 16 vCPUs (AMD EPYC).", "r²SCAN single point, 5 runs (spin-polarised): from 2.3 min (4 atoms, 5,830 k-points) to 15 min (36 atoms, 110 k-points, cell with vacuum) on 16 vCPUs, summing to 32 min.", "r²SCAN single point, 2 runs (4 atoms, spin-polarised): 1.8 min (5,852 k-points) and 6.2 min (7,056 k-points) on 4 vCPUs.", "Together these used 64 vCPU-hours.", "These runs were for 4 cuts of its faces together."]}}